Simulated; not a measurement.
{"formula": "Cu2CdGeTe3Se", "space_group": "Cm", "property": "lattice thermal conductivity", "of": {"temperature_K": 600}, "method": {"name": "the phonons' Boltzmann equation with three-phonon, four-phonon and isotope scattering, and wave-like tunnelling between branches, on forces from r²SCAN+rVV10", "program": "The DFT code, phono3py 4.13 and FourPhonon 1.3, with our own scripts for the force constants", "known_error": "In our tests near 300 K, some in PBEsol, crystals that were too anharmonic for this method or had imaginary modes came out at 0.3 to 4 times the measured value."}, "notes": ["Te and Se are ordered here on sites with like surroundings, over which a real sample may mix them at random. The conductivity is the ordered model's. Scattering by disorder is left out, so the disordered alloy's may be several times lower, above all where it mixes unlike masses.", "An element's sites are numbered in the order in which the structure lists them.", "Wavevectors q are in the reciprocal axes of the conventional cell.", "The values leave out spin–orbit coupling.", "The remaining notes are on the crystal's structure and ground state.", "r²SCAN+rVV10 puts Cu's and Ag's filled d levels too high, so such a compound's gap is typically 0.6 to 1.1 eV too narrow, and can close.", "With spin–orbit coupling a gap in r²SCAN+rVV10 is usually too narrow, so it needn't be nearer the real one than the gap without."], "caution": "Some of these results are doubtful; see the notes after them.", "values": {"conductivity_W_per_m_K": null}, "structure": {"cell": {"a": 8.552, "b": 8.569, "c": 7.204, "beta": 125.82}, "sites": [["Cu", "4b", 0, 0.2371, 0], ["Cd", "2a", 0.4844, 0, 0.4763], ["Ge", "2a", 0.0068, 0, 0.4819], ["Te", "2a", 0.628, 0, 0.2081], ["Te", "4b", 0.1345, 0.2369, 0.7635], ["Se", "2a", 0.0988, 0, 0.2198]], "relaxed_in": "r²SCAN+rVV10", "starting_structure": "a calculated one from the Open Quantum Materials Database"}, "ground_state": {"method": "r²SCAN+rVV10", "program": "dft", "energy_above_hull_meV_per_atom": 25, "magnetic_order": "none"}, "notes_on_the_results": {"notes": ["The conductivity isn't settled, since in displacements as large as thermal motion's at 600 K the cubic forces are 31.6% of the harmonic ones, and we trust force constants of the lattice at rest only up to 30%. Its phonons' widths are on average 5.8% of their frequencies. The fitted force constants give no imaginary phonon.", "The solution itself came to 1.88 W/(m K), as a mean over directions. That and the figures below may be far off, and count as no values. In our tests, crystals that were too anharmonic mostly came out at 0.4 to 0.9 times their measured conductivities, but CuI at 4 times. The force constants were fitted to the forces in 178 randomly displaced supercells, without the long-range forces of Born charges, for which the crystal's gap in r²SCAN+rVV10 is too narrow.", "By direction, the solution came to 2.03 W/(m K) along a, 1.92 along b and 1.78 along c, and its principal values are 1.68, 1.92 and 2.03. The lowest lies 4° from the normal to a and b.", "The heat capacity is 1.53 MJ/(m³ K). In displacements as large as classical thermal motion's, the cubic forces are 32% of the harmonic ones. The strongest bonds set that figure, which says little of a loosely held atom. Over all the modes, most of which carry little heat, the phonons' widths are on average 5.8% of their frequencies, and would be 3.0% without four-phonon scattering. Four-phonon collisions make 25% of the scattering of those that carry the heat.", "Half of the heat is carried by phonons below 26 cm⁻¹, and nine tenths below 74, in a spectrum that reaches 246 and whose widest gap runs from 195 to 216. Half is carried by free paths of over 46 nm, in modes that hold 0.50% of the heat capacity. Half is carried by phonons that are faster than 1.9 km/s, and half by those that live longer than 22 ps. These medians follow whichever modes still carry the heat, so more scattering can raise them.", "By frequency, in steps of 10 cm⁻¹ from zero, the shares of the heat are 10, 21, 27, 15, 6, 5, 4, 2, 3 and 2%, with 4% above 100. By branch, counted from the lowest at each wavevector, the first 6 carry 30, 28, 20, 2, 4 and 3%, and the other 18 together 13%.", "These are the 8 modes with the largest shares of the heat on this mesh of 1,458 wavevectors, each with its number of equivalent wavevectors, its frequency, speed and lifetime, and their joint share: branch 3 at q = (1/9, 0, 0), ×2, 21 cm⁻¹, 3.9 km/s, 56 ps, 2.6%; branch 1 at q = (1/9, 1/9, 0), ×4, 12 cm⁻¹, 2.1 km/s, 110 ps, 2.4%; branch 3 at q = (1/9, 1/9, 0), ×4, 26 cm⁻¹, 3.7 km/s, 36 ps, 2.3%; branch 3 at q = (1/9, 1/9, −1/9), ×4, 26 cm⁻¹, 3.7 km/s, 36 ps, 2.3%; branch 1 at q = (1/9, 0, 0), ×2, 9 cm⁻¹, 1.8 km/s, 220 ps, 2.2%; branch 1 at q = (1/9, 1/9, −1/9), ×4, 12 cm⁻¹, 2.1 km/s, 100 ps, 2.1%; branch 3 at q = (0, 0, 1/9), ×2, 22 cm⁻¹, 3.4 km/s, 61 ps, 2.1%; branch 3 at q = (1/9, 0, −1/9), ×2, 22 cm⁻¹, 3.9 km/s, 45 ps, 2.1%. The modes nearest Γ also stand for the longer waves that the mesh misses, so their shares, and those of the lowest frequencies, depend on the mesh. The four-phonon rates are sampled at random, so the lifetime and share of a mode that is scattered mostly that way can be far off.", "It would be 36% higher without four-phonon scattering, the same with one isotope of each element, and 1% lower by relaxation times, which treat every collision as resisting the flow. Tunnelling between modes gives 7% of it, or 0.13 W/(m K), which is left out of the shares of the heat above. Our own correction for the longest sound waves, which phono3py's mesh samples poorly, gives 14% of the conductivity. In grains of 100 nm, whose walls scatter every phonon, it is 1.21 W/(m K), or 64% as much. Of the heat in those grains, tunnelling aside, half is carried below 36 cm⁻¹ and nine tenths below 89, and the lowest three branches carry 66%. With the bulk crystal's tunnelling, the conductivity within such a grain is 1.33 W/(m K) along a, 1.29 along b and 1.12 along c. Tunnelling isn't calculated again for the mean values without four-phonon scattering, with one isotope of each element and in grains, but is held at 0.13 W/(m K).", "By the fitted force constants, the lowest optical mode at Γ is 42 cm⁻¹, moving the atoms mostly along b, with 39% of its kinetic energy on Te (23% on Te2 and 16% on Te1), 28% on Cd and 24% on Cu; and the lowest mode of the waves that double the cell, at q = (1, 0, 1/2), is 35 cm⁻¹, moving the atoms mostly along a, with 62% of its kinetic energy on Te (61% on Te2) and 38% on Cu. Under 40 cm⁻¹ the fit can be off by tens of cm⁻¹, and can hide a weak instability.", "At 600 K its phonons are strongly damped. Heat then also shifts their frequencies, which is left out, and can change the value by a third or more.", "A separate calculation of its harmonic spectrum, by frozen waves, found no imaginary mode at its own wavevectors."]}, "run_times": {"this_property": ["Drawing of randomly displaced supercells: 2 s on 4 vCPUs (AMD EPYC).", "r²SCAN+rVV10 single point, 182 runs: from 21 s (32 atoms, 24 k-points) to 1.8 min (40 atoms, 60 k-points) on 16 vCPUs, summing to 1.8 h.", "phono3py and FourPhonon, phonon Boltzmann transport with three-phonon scattering and randomly sampled four-phonon processes, after a fit of force constants to given forces (8 atoms, 1,458 three-phonon q-points): 4.9 min on 16 vCPUs (Intel Xeon).", "Together these used 30 vCPU-hours."]}}